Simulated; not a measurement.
{"material": "amorphous Si₀.₇Y₀.₃O₁.₈₅ on 4H-SiC", "family": "amorphous insulators on GaN and silicon carbide", "design": {"channel": "4H-SiC", "host": "Si", "guest": "Y", "share": 0.3, "nitrogen": 0}, "what": "one periodic stack of amorphous Si₀.₇Y₀.₃O₁.₈₅ and 4H-SiC(0001), with two interfaces", "formula": "Y10C120H24O75Si144", "method": "Quenched from the melt with the learned potential PET-MAD, and partly relaxed in r²SCAN with the channel's inner planes held. The barriers use this stack's line-up, HSE06 edges for the channel, and dielectric-dependent PBE0 edges for the vibrating glass. The channel is two mirrored halves, whose backs are capped with hydrogen and face each other across a gap.", "check_against_measurements": {"summary": "Barriers for holes were compared with 18 photoemission values from three groups, mostly of simple oxides on GaN. A change of insulator within one group's values was 0.63 eV off, against 1.03 eV for predicting no change, but among the metal oxides alone it was hardly better than predicting no change. Barriers for electrons failed the same check (1.6 eV off, no better than no change), and oxynitrides, the interface's own dipole and the other properties are unchecked.", "properties": {"barrier for holes": {"bar": "missed, with an error in a change of 0.63 eV, where 0.5 was allowed and predicting no change gives 1.03", "least_change_taken_as_resolved": "0.65 eV"}}, "failed": {"barrier for electrons": "an error in a change of 1.63 eV, against a bar of 0.50 and 1.60 for predicting no change"}}, "known_limit": "Against 12 measured cases on GaN and SiC, ten of this method's conduction edges were within about 0.8 eV, as often high as low. MgO's was about 3 eV too low, and that of an oxide of Al and Ti 1.5 eV too high. So a change in the barrier for electrons between insulators was no better than predicting none.", "caveats": ["By our own rule, a cell is partly crystallised if its cations' strongest Bragg peak is over half a perfect crystal's. Glassy ones have 0.15 to 0.4 of it, and some lie between.", "The hybrid's gaps of these glasses can miss those of real films by about 2 eV either way. Silica's is 9.9 eV against a measured 8.9 (Afanas'ev and Stesmans, 2000), and MgO's barriers on GaN are 2.3 eV for holes and 0.1 for electrons, against a measured 1.2 and 2.8 (Supardan and colleagues, 2019)."], "against_photoemission": "This very pair wasn't compared. In the check's SiO₂ on 4H-SiC, the insulator's conduction edge over the channel's valence edge is 0.13 eV above one group's measured value, and the barrier for holes is 0.88 eV above one group's measured value. This design may miss by another amount.", "quench_ps": 13.8, "partly_crystallised": false, "strongest_bragg_peak_of_the_cations": 0.316, "barriers_ev": {"electrons": 1.889, "holes": 2.782}, "r2scan_gap_at_one_k_point_ev": 3.094, "largest_force_left_ev_angstrom": 0.067, "structure_from_learned_potential": {"lattice_angstrom": [[9.228, 5.328, 0.0], [-9.228, 5.328, 0.0], [0.0, 0.0, 44.558]], "sites_fractional": [["Si", 0.0046, 0.4982, 0.6134], ["Si", 0.1644, 0.8307, 0.6173], ["Si", 0.999, 0.0027, 0.615], ["Si", 0.169, 0.3339, 0.6139], ["Si", 0.3348, 0.6677, 0.6185], ["Si", 0.3306, 0.1603, 0.6146], ["Si", 0.5005, 0.5031, 0.6159], ["Si", 0.6683, 0.8359, 0.6173], ["Si", 0.504, 0.0087, 0.6154], ["Si", 0.6786, 0.349, 0.6178], ["Si", 0.8372, 0.6729, 0.6146], ["Si", 0.8343, 0.1675, 0.6109], ["C", 0.1692, 0.6676, 0.6021], ["C", 0.333, 0.9962, 0.601], ["C", 0.1687, 0.1675, 0.601], ["C", 0.3338, 0.5027, 0.6014], ["C", 0.5015, 0.8373, 0.6034], ["C", 0.5023, 0.3332, 0.6033], ["C", 0.6683, 0.6701, 0.6013], ["C", 0.8319, 0.9992, 0.6003], ["C", 0.6694, 0.1751, 0.6015], ["C", 0.8403, 0.5062, 0.6008], ["C", 0.0035, 0.8378, 0.6012], ["C", 0.0026, 0.3331, 0.5988], ["Si", 0.1674, 0.6672, 0.5591], ["Si", 0.3329, 0.9985, 0.5587], ["Si", 0.1672, 0.1668, 0.5584], ["Si", 0.3334, 0.501, 0.559], ["Si", 0.4999, 0.8336, 0.5597], ["Si", 0.5007, 0.3333, 0.5595], ["Si", 0.6669, 0.6677, 0.559], ["Si", 0.8326, 0.9987, 0.5582], ["Si", 0.6664, 0.1686, 0.5586], ["Si", 0.8342, 0.5009, 0.5585], ["Si", 0.0008, 0.834, 0.5588], ["Si", 0.0008, 0.3337, 0.5573], ["C", 0.1667, 0.5, 0.5445], ["C", 0.3333, 0.8333, 0.5445], ["C", 0.1667, 1.0, 0.5445], ["C", 0.3333, 0.3333, 0.5445], ["C", 0.5, 0.6667, 0.5445], ["C", 0.5, 0.1667, 0.5445], ["C", 0.6667, 0.5, 0.5445], ["C", 0.8333, 0.8333, 0.5445], ["C", 0.6667, 1.0, 0.5445], ["C", 0.8333, 0.3333, 0.5445], ["C", 0.0, 0.6667, 0.5445], ["C", 0.0, 0.1667, 0.5445], ["Si", 0.1667, 0.5, 0.502], ["Si", 0.3333, 0.8333, 0.502], ["Si", 0.1667, 1.0, 0.502], ["Si", 0.3333, 0.3333, 0.502], ["Si", 0.5, 0.6667, 0.502], ["Si", 0.5, 0.1667, 0.502], ["Si", 0.6667, 0.5, 0.502], ["Si", 0.8333, 0.8333, 0.502], ["Si", 0.6667, 1.0, 0.502], ["Si", 0.8333, 0.3333, 0.502], ["Si", 0.0, 0.6667, 0.502], ["Si", 0.0, 0.1667, 0.502], ["C", 0.1667, 0.6667, 0.4879], ["C", 0.3333, 0.0, 0.4879], ["C", 0.1667, 0.1667, 0.4879], ["C", 0.3333, 0.5, 0.4879], ["C", 0.5, 0.8333, 0.4879], ["C", 0.5, 0.3333, 0.4879], ["C", 0.6667, 0.6667, 0.4879], ["C", 0.8333, 0.0, 0.4879], ["C", 0.6667, 0.1667, 0.4879], ["C", 0.8333, 0.5, 0.4879], ["C", 0.0, 0.8333, 0.4879], ["C", 0.0, 0.3333, 0.4879], ["Si", 0.1667, 0.6667, 0.4455], ["Si", 0.3333, 0.0, 0.4455], ["Si", 0.1667, 0.1667, 0.4455], ["Si", 0.3333, 0.5, 0.4455], ["Si", 0.5, 0.8333, 0.4455], ["Si", 0.5, 0.3333, 0.4455], ["Si", 0.6667, 0.6667, 0.4455], ["Si", 0.8333, 0.0, 0.4455], ["Si", 0.6667, 0.1667, 0.4455], ["Si", 0.8333, 0.5, 0.4455], ["Si", 0.0, 0.8333, 0.4455], ["Si", 0.0, 0.3333, 0.4455], ["C", 1.0, 0.5, 0.4315], ["C", 0.1667, 0.8333, 0.4315], ["C", 0.0, 0.0, 0.4315], ["C", 0.1667, 0.3333, 0.4315], ["C", 0.3333, 0.6667, 0.4315], ["C", 0.3333, 0.1667, 0.4315], ["C", 0.5, 0.5, 0.4315], ["C", 0.6667, 0.8333, 0.4315], ["C", 0.5, 1.0, 0.4315], ["C", 0.6667, 0.3333, 0.4315], ["C", 0.8333, 0.6667, 0.4315], ["C", 0.8333, 0.1667, 0.4315], ["Si", 1.0, 0.5, 0.389], ["Si", 0.1667, 0.8333, 0.389], ["Si", 0.0, 0.0, 0.389], ["Si", 0.1667, 0.3333, 0.389], ["Si", 0.3333, 0.6667, 0.389], ["Si", 0.3333, 0.1667, 0.389], ["Si", 0.5, 0.5, 0.389], ["Si", 0.6667, 0.8333, 0.389], ["Si", 0.5, 1.0, 0.389], ["Si", 0.6667, 0.3333, 0.389], ["Si", 0.8333, 0.6667, 0.389], ["Si", 0.8333, 0.1667, 0.389], ["C", 0.1667, 0.6667, 0.3748], ["C", 0.3333, 0.0, 0.3748], ["C", 0.1667, 0.1667, 0.3748], ["C", 0.3333, 0.5, 0.3748], ["C", 0.5, 0.8333, 0.3748], ["C", 0.5, 0.3333, 0.3748], ["C", 0.6667, 0.6667, 0.3748], ["C", 0.8333, 0.0, 0.3748], ["C", 0.6667, 0.1667, 0.3748], ["C", 0.8333, 0.5, 0.3748], ["C", 0.0, 0.8333, 0.3748], ["C", 0.0, 0.3333, 0.3748], ["H", 0.1667, 0.6667, 0.3508], ["H", 0.3333, 0.0, 0.3508], ["H", 0.1667, 0.1667, 0.3508], ["H", 0.3333, 0.5, 0.3508], ["H", 0.5, 0.8333, 0.3508], ["H", 0.5, 0.3333, 0.3508], ["H", 0.6667, 0.6667, 0.3508], ["H", 0.8333, 0.0, 0.3508], ["H", 0.6667, 0.1667, 0.3508], ["H", 0.8333, 0.5, 0.3508], ["H", 0.0, 0.8333, 0.3508], ["H", 0.0, 0.3333, 0.3508], ["Si", 0.0036, 0.5025, 0.9974], ["Si", 0.1713, 0.8382, 0.9985], ["Si", 0.9912, 0.0003, 0.998], ["Si", 0.1709, 0.3391, 0.9991], ["Si", 0.3372, 0.6713, 0.0018], ["Si", 0.3308, 0.1614, 0.998], ["Si", 0.4991, 0.5006, 0.0029], ["Si", 0.6655, 0.8354, 0.0023], ["Si", 0.5015, 0.0003, 1.0], ["Si", 0.6672, 0.3361, 0.9987], ["Si", 0.8279, 0.6632, 0.9983], ["Si", 0.8331, 0.1678, 0.0011], ["C", 0.1674, 0.6693, 0.0128], ["C", 0.3342, 0.0011, 0.0143], ["C", 0.1646, 0.1668, 0.0115], ["C", 0.3327, 0.502, 0.0158], ["C", 0.5002, 0.8349, 0.0156], ["C", 0.4978, 0.3308, 0.0132], ["C", 0.6671, 0.6677, 0.0147], ["C", 0.8321, 0.0013, 0.0158], ["C", 0.667, 0.1704, 0.0136], ["C", 0.8358, 0.5013, 0.0128], ["C", 0.9982, 0.8339, 0.0111], ["C", 0.0027, 0.3367, 0.0128], ["Si", 0.1664, 0.6672, 0.056], ["Si", 0.3334, 0.0003, 0.0563], ["Si", 0.1661, 0.1665, 0.0555], ["Si", 0.3328, 0.5002, 0.0573], ["Si", 0.4999, 0.8337, 0.0573], ["Si", 0.4993, 0.3318, 0.0562], ["Si", 0.6673, 0.6671, 0.0569], ["Si", 0.8335, 0.0003, 0.0572], ["Si", 0.6665, 0.1676, 0.0562], ["Si", 0.8342, 0.5002, 0.0558], ["Si", 0.9995, 0.8335, 0.0553], ["Si", 0.0007, 0.3343, 0.056], ["C", 0.1667, 0.5, 0.0705], ["C", 0.3333, 0.8333, 0.0705], ["C", 0.1667, 1.0, 0.0705], ["C", 0.3333, 0.3333, 0.0705], ["C", 0.5, 0.6667, 0.0705], ["C", 0.5, 0.1667, 0.0705], ["C", 0.6667, 0.5, 0.0705], ["C", 0.8333, 0.8333, 0.0705], ["C", 0.6667, 1.0, 0.0705], ["C", 0.8333, 0.3333, 0.0705], ["C", 0.0, 0.6667, 0.0705], ["C", 0.0, 0.1667, 0.0705], ["Si", 0.1667, 0.5, 0.113], ["Si", 0.3333, 0.8333, 0.113], ["Si", 0.1667, 1.0, 0.113], ["Si", 0.3333, 0.3333, 0.113], ["Si", 0.5, 0.6667, 0.113], ["Si", 0.5, 0.1667, 0.113], ["Si", 0.6667, 0.5, 0.113], ["Si", 0.8333, 0.8333, 0.113], ["Si", 0.6667, 1.0, 0.113], ["Si", 0.8333, 0.3333, 0.113], ["Si", 0.0, 0.6667, 0.113], ["Si", 0.0, 0.1667, 0.113], ["C", 0.1667, 0.6667, 0.1272], ["C", 0.3333, 0.0, 0.1272], ["C", 0.1667, 0.1667, 0.1272], ["C", 0.3333, 0.5, 0.1272], ["C", 0.5, 0.8333, 0.1272], ["C", 0.5, 0.3333, 0.1272], ["C", 0.6667, 0.6667, 0.1272], ["C", 0.8333, 0.0, 0.1272], ["C", 0.6667, 0.1667, 0.1272], ["C", 0.8333, 0.5, 0.1272], ["C", 0.0, 0.8333, 0.1272], ["C", 0.0, 0.3333, 0.1272], ["Si", 0.1667, 0.6667, 0.1695], ["Si", 0.3333, 0.0, 0.1695], ["Si", 0.1667, 0.1667, 0.1695], ["Si", 0.3333, 0.5, 0.1695], ["Si", 0.5, 0.8333, 0.1695], ["Si", 0.5, 0.3333, 0.1695], ["Si", 0.6667, 0.6667, 0.1695], ["Si", 0.8333, 0.0, 0.1695], ["Si", 0.6667, 0.1667, 0.1695], ["Si", 0.8333, 0.5, 0.1695], ["Si", 0.0, 0.8333, 0.1695], ["Si", 0.0, 0.3333, 0.1695], ["C", 1.0, 0.5, 0.1835], ["C", 0.1667, 0.8333, 0.1835], ["C", 0.0, 0.0, 0.1835], ["C", 0.1667, 0.3333, 0.1835], ["C", 0.3333, 0.6667, 0.1835], ["C", 0.3333, 0.1667, 0.1835], ["C", 0.5, 0.5, 0.1835], ["C", 0.6667, 0.8333, 0.1835], ["C", 0.5, 1.0, 0.1835], ["C", 0.6667, 0.3333, 0.1835], ["C", 0.8333, 0.6667, 0.1835], ["C", 0.8333, 0.1667, 0.1835], ["Si", 1.0, 0.5, 0.226], ["Si", 0.1667, 0.8333, 0.226], ["Si", 0.0, 0.0, 0.226], ["Si", 0.1667, 0.3333, 0.226], ["Si", 0.3333, 0.6667, 0.226], ["Si", 0.3333, 0.1667, 0.226], ["Si", 0.5, 0.5, 0.226], ["Si", 0.6667, 0.8333, 0.226], ["Si", 0.5, 1.0, 0.226], ["Si", 0.6667, 0.3333, 0.226], ["Si", 0.8333, 0.6667, 0.226], ["Si", 0.8333, 0.1667, 0.226], ["C", 0.1667, 0.6667, 0.2402], ["C", 0.3333, 0.0, 0.2402], ["C", 0.1667, 0.1667, 0.2402], ["C", 0.3333, 0.5, 0.2402], ["C", 0.5, 0.8333, 0.2402], ["C", 0.5, 0.3333, 0.2402], ["C", 0.6667, 0.6667, 0.2402], ["C", 0.8333, 0.0, 0.2402], ["C", 0.6667, 0.1667, 0.2402], ["C", 0.8333, 0.5, 0.2402], ["C", 0.0, 0.8333, 0.2402], ["C", 0.0, 0.3333, 0.2402], ["H", 0.1667, 0.6667, 0.2642], ["H", 0.3333, 0.0, 0.2642], ["H", 0.1667, 0.1667, 0.2642], ["H", 0.3333, 0.5, 0.2642], ["H", 0.5, 0.8333, 0.2642], ["H", 0.5, 0.3333, 0.2642], ["H", 0.6667, 0.6667, 0.2642], ["H", 0.8333, 0.0, 0.2642], ["H", 0.6667, 0.1667, 0.2642], ["H", 0.8333, 0.5, 0.2642], ["H", 0.0, 0.8333, 0.2642], ["H", 0.0, 0.3333, 0.2642], ["Si", 0.3739, 0.27, 0.7107], ["O", 0.9904, 0.0073, 0.651], ["O", 0.1794, 0.8753, 0.8665], ["Y", 0.9997, 0.2954, 0.7483], ["O", 0.2458, 0.7634, 0.732], ["Si", 0.3268, 0.4946, 0.7364], ["O", 0.4061, 0.5659, 0.9177], ["O", 0.9388, 0.4098, 0.8493], ["O", 0.7382, 0.9872, 0.9174], ["Si", 0.4231, 0.0998, 0.6731], ["O", 0.6702, 0.3542, 0.9619], ["O", 0.4367, 0.4646, 0.8684], ["O", 0.1421, 0.321, 0.6508], ["O", 0.5977, 0.4692, 0.9165], ["O", 0.4387, 0.2776, 0.744], ["O", 0.1447, 0.6459, 0.907], ["O", 0.0232, 0.0457, 0.8177], ["O", 0.9229, 0.8604, 0.8743], ["O", 0.3549, 0.9813, 0.7004], ["O", 0.074, 0.6322, 0.8159], ["O", 0.9607, 0.3844, 0.7874], ["Y", 0.7455, 0.0307, 0.6889], ["O", 0.7161, 0.3916, 0.654], ["O", 0.2039, 0.3752, 0.9622], ["Si", 0.6039, 0.3372, 0.8136], ["O", 0.832, 0.1524, 0.9648], ["O", 0.7152, 0.6955, 0.8321], ["O", 0.0122, 0.4682, 0.6508], ["O", 0.3535, 0.6643, 0.9643], ["O", 0.9366, 0.583, 0.6946], ["Si", 0.4995, 0.0203, 0.7949], ["Y", 0.4138, 0.0819, 0.8652], ["Si", 0.0905, 0.9408, 0.8828], ["O", 0.5188, 0.2877, 0.8441], ["Si", 0.4073, 0.8994, 0.7253], ["O", 0.3183, 0.1361, 0.9612], ["Y", 0.0614, 0.9362, 0.6865], ["O", 0.2716, 0.3752, 0.7644], ["O", 0.8581, 0.5155, 0.918], ["Si", 0.009, 0.5154, 0.9237], ["O", 0.3276, 0.6651, 0.655], ["Si", 0.0856, 0.0319, 0.7853], ["O", 0.5295, 0.8801, 0.7086], ["Si", 0.2632, 0.9933, 0.9389], ["O", 0.5193, 0.0496, 0.6529], ["O", 0.7588, 0.8423, 0.7686], ["Si", 0.0179, 0.354, 0.8723], ["O", 0.6832, 0.5611, 0.6989], ["Si", 0.7887, 0.5421, 0.6765], ["O", 0.7972, 0.6379, 0.9619], ["Si", 0.3546, 0.5186, 0.9519], ["O", 0.5013, 0.9878, 0.9644], ["Si", 0.7591, 0.7948, 0.8612], ["O", 0.5803, 0.9363, 0.81], ["O", 0.8473, 0.1807, 0.6482], ["O", 0.7907, 0.0865, 0.7394], ["O", 0.4931, 0.2534, 0.6903], ["Si", 0.3221, 0.4697, 0.8455], ["Si", 0.5286, 0.549, 0.8977], ["O", 0.6704, 0.8465, 0.6542], ["Si", 0.6027, 0.9574, 0.8482], ["O", 0.6528, 0.7103, 0.8898], ["O", 0.3087, 0.1158, 0.651], ["Si", 0.3713, 0.3013, 0.774], ["Y", 0.1577, 0.6462, 0.6872], ["O", 0.3734, 0.4255, 0.7078], ["O", 0.1912, 0.8528, 0.9619], ["O", 0.5148, 0.4105, 0.7942], ["O", 0.1537, 0.8197, 0.6543], ["O", 0.995, 0.199, 0.8621], ["Y", 0.5855, 0.6854, 0.7943], ["O", 0.4708, 0.6372, 0.746], ["O", 0.0173, 0.5057, 0.9606], ["O", 0.1261, 0.9698, 0.9181], ["O", 0.9517, 0.2729, 0.6976], ["O", 0.0608, 0.8786, 0.7752], ["O", 0.6255, 0.1124, 0.8558], ["O", 0.583, 0.195, 0.7941], ["O", 0.1824, 0.4942, 0.7257], ["O", 0.7759, 0.4548, 0.8121], ["Y", 0.5043, 0.8774, 0.9252], ["O", 0.8597, 0.9211, 0.7112], ["Si", 0.9342, 0.4655, 0.815], ["O", 0.8427, 0.6761, 0.6513], ["O", 0.9541, 0.9968, 0.9616], ["Si", 0.7279, 0.4949, 0.9396], ["O", 0.3847, 0.0066, 0.9148], ["O", 0.2112, 0.1386, 0.7071], ["O", 0.499, 0.5129, 0.6513], ["O", 0.9846, 0.3653, 0.9069], ["Si", 0.1048, 0.1645, 0.8437], ["Si", 0.9963, 0.3142, 0.6635], ["O", 0.383, 0.6059, 0.8236], ["Y", 0.219, 0.7005, 0.8602], ["O", 0.4485, 0.9635, 0.7601], ["Si", 0.8426, 0.9681, 0.7456], ["O", 0.3473, 0.9465, 0.8137], ["O", 0.2322, 0.3133, 0.8289], ["O", 0.1939, 0.4731, 0.8664], ["O", 0.1795, 0.1071, 0.8677], ["O", 0.7341, 0.9296, 0.854], ["O", 0.2596, 0.1448, 0.7874], ["Si", 0.8091, 0.0023, 0.9493], ["O", 0.4869, 0.5051, 0.9664], ["Y", 0.1909, 0.7881, 0.7804], ["Y", 0.5561, 0.654, 0.6882], ["O", 0.0093, 0.0864, 0.76], ["O", 0.6719, 0.8531, 0.9656], ["O", 0.4546, 0.8497, 0.8687]]}, "structure_after_r2scan": {"lattice_angstrom": [[9.228, 5.328, 0.0], [-9.228, 5.328, 0.0], [0.0, 0.0, 44.558]], "sites_fractional": [["Si", 0.0018, 0.4954, 0.6133], ["Si", 0.164, 0.8293, 0.6173], ["Si", 0.9971, 0.0014, 0.615], ["Si", 0.1675, 0.3324, 0.6138], ["Si", 0.333, 0.6655, 0.6182], ["Si", 0.3293, 0.1587, 0.6148], ["Si", 0.4972, 0.4994, 0.6154], ["Si", 0.6666, 0.8336, 0.6167], ["Si", 0.5032, 0.0089, 0.6154], ["Si", 0.6764, 0.3477, 0.6174], ["Si", 0.836, 0.6711, 0.6144], ["Si", 0.8324, 0.1655, 0.611], ["C", 0.1672, 0.6655, 0.6023], ["C", 0.3319, 0.9952, 0.6011], ["C", 0.1674, 0.1661, 0.6011], ["C", 0.332, 0.5009, 0.6011], ["C", 0.4999, 0.8363, 0.6034], ["C", 0.5001, 0.3309, 0.6029], ["C", 0.6665, 0.6674, 0.6013], ["C", 0.8305, 0.9979, 0.6002], ["C", 0.6689, 0.1742, 0.6013], ["C", 0.839, 0.5048, 0.6006], ["C", 0.0025, 0.8367, 0.6014], ["C", 0.0007, 0.3311, 0.5988], ["Si", 0.1671, 0.6668, 0.5592], ["Si", 0.3327, 0.9982, 0.5587], ["Si", 0.1671, 0.1665, 0.5586], ["Si", 0.3329, 0.5005, 0.5589], ["Si", 0.4995, 0.8335, 0.5597], ["Si", 0.5003, 0.3325, 0.5594], ["Si", 0.6666, 0.6672, 0.5589], ["Si", 0.8324, 0.9985, 0.5582], ["Si", 0.6665, 0.1685, 0.5586], ["Si", 0.8341, 0.5006, 0.5584], ["Si", 0.0008, 0.834, 0.5589], ["Si", 0.0005, 0.3333, 0.5574], ["C", 0.1667, 0.5, 0.5445], ["C", 0.3333, 0.8333, 0.5445], ["C", 0.1667, 1.0, 0.5445], ["C", 0.3333, 0.3333, 0.5445], ["C", 0.5, 0.6667, 0.5445], ["C", 0.5, 0.1667, 0.5445], ["C", 0.6667, 0.5, 0.5445], ["C", 0.8333, 0.8333, 0.5445], ["C", 0.6667, 1.0, 0.5445], ["C", 0.8333, 0.3333, 0.5445], ["C", 0.0, 0.6667, 0.5445], ["C", 0.0, 0.1667, 0.5445], ["Si", 0.1667, 0.5, 0.502], ["Si", 0.3333, 0.8333, 0.502], ["Si", 0.1667, 1.0, 0.502], ["Si", 0.3333, 0.3333, 0.502], ["Si", 0.5, 0.6667, 0.502], ["Si", 0.5, 0.1667, 0.502], ["Si", 0.6667, 0.5, 0.502], ["Si", 0.8333, 0.8333, 0.502], ["Si", 0.6667, 1.0, 0.502], ["Si", 0.8333, 0.3333, 0.502], ["Si", 0.0, 0.6667, 0.502], ["Si", 0.0, 0.1667, 0.502], ["C", 0.1667, 0.6667, 0.4879], ["C", 0.3333, 0.0, 0.4879], ["C", 0.1667, 0.1667, 0.4879], ["C", 0.3333, 0.5, 0.4879], ["C", 0.5, 0.8333, 0.4879], ["C", 0.5, 0.3333, 0.4879], ["C", 0.6667, 0.6667, 0.4879], ["C", 0.8333, 0.0, 0.4879], ["C", 0.6667, 0.1667, 0.4879], ["C", 0.8333, 0.5, 0.4879], ["C", 0.0, 0.8333, 0.4879], ["C", 0.0, 0.3333, 0.4879], ["Si", 0.1667, 0.6667, 0.4455], ["Si", 0.3333, 0.0, 0.4455], ["Si", 0.1667, 0.1667, 0.4455], ["Si", 0.3333, 0.5, 0.4455], ["Si", 0.5, 0.8333, 0.4455], ["Si", 0.5, 0.3333, 0.4455], ["Si", 0.6667, 0.6667, 0.4455], ["Si", 0.8333, 0.0, 0.4455], ["Si", 0.6667, 0.1667, 0.4455], ["Si", 0.8333, 0.5, 0.4455], ["Si", 0.0, 0.8333, 0.4455], ["Si", 0.0, 0.3333, 0.4455], ["C", 1.0, 0.5, 0.4315], ["C", 0.1667, 0.8333, 0.4315], ["C", 0.0, 0.0, 0.4315], ["C", 0.1667, 0.3333, 0.4315], ["C", 0.3333, 0.6667, 0.4315], ["C", 0.3333, 0.1667, 0.4315], ["C", 0.5, 0.5, 0.4315], ["C", 0.6667, 0.8333, 0.4315], ["C", 0.5, 1.0, 0.4315], ["C", 0.6667, 0.3333, 0.4315], ["C", 0.8333, 0.6667, 0.4315], ["C", 0.8333, 0.1667, 0.4315], ["Si", 1.0, 0.5, 0.389], ["Si", 0.1667, 0.8333, 0.389], ["Si", 0.0, 0.0, 0.389], ["Si", 0.1667, 0.3333, 0.389], ["Si", 0.3333, 0.6667, 0.389], ["Si", 0.3333, 0.1667, 0.389], ["Si", 0.5, 0.5, 0.389], ["Si", 0.6667, 0.8333, 0.389], ["Si", 0.5, 1.0, 0.389], ["Si", 0.6667, 0.3333, 0.389], ["Si", 0.8333, 0.6667, 0.389], ["Si", 0.8333, 0.1667, 0.389], ["C", 0.1667, 0.6667, 0.3748], ["C", 0.3333, 0.0, 0.3748], ["C", 0.1667, 0.1667, 0.3748], ["C", 0.3333, 0.5, 0.3748], ["C", 0.5, 0.8333, 0.3748], ["C", 0.5, 0.3333, 0.3748], ["C", 0.6667, 0.6667, 0.3748], ["C", 0.8333, 0.0, 0.3748], ["C", 0.6667, 0.1667, 0.3748], ["C", 0.8333, 0.5, 0.3748], ["C", 0.0, 0.8333, 0.3748], ["C", 0.0, 0.3333, 0.3748], ["H", 0.1667, 0.6667, 0.3508], ["H", 0.3333, 0.0, 0.3508], ["H", 0.1667, 0.1667, 0.3508], ["H", 0.3333, 0.5, 0.3508], ["H", 0.5, 0.8333, 0.3508], ["H", 0.5, 0.3333, 0.3508], ["H", 0.6667, 0.6667, 0.3508], ["H", 0.8333, 0.0, 0.3508], ["H", 0.6667, 0.1667, 0.3508], ["H", 0.8333, 0.5, 0.3508], ["H", 0.0, 0.8333, 0.3508], ["H", 0.0, 0.3333, 0.3508], ["Si", 0.0023, 0.4999, 0.9976], ["Si", 0.1704, 0.8354, 0.9988], ["Si", 0.991, 0.9983, 0.9981], ["Si", 0.1696, 0.3366, 0.9993], ["Si", 0.3363, 0.6691, 0.0018], ["Si", 0.3297, 0.159, 0.9981], ["Si", 0.4986, 0.4989, 0.0029], ["Si", 0.6649, 0.8334, 0.0024], ["Si", 0.5008, 0.9983, 0.0001], ["Si", 0.6668, 0.3339, 0.9991], ["Si", 0.8272, 0.6607, 0.9984], ["Si", 0.8322, 0.1656, 0.001], ["C", 0.1666, 0.6669, 0.0128], ["C", 0.3336, 0.9992, 0.0144], ["C", 0.1642, 0.165, 0.0115], ["C", 0.3321, 0.5002, 0.0158], ["C", 0.4995, 0.8328, 0.0156], ["C", 0.4971, 0.329, 0.0131], ["C", 0.6667, 0.6661, 0.0146], ["C", 0.8317, 0.9996, 0.0158], ["C", 0.6666, 0.1684, 0.0137], ["C", 0.8353, 0.4995, 0.013], ["C", 0.9977, 0.8319, 0.011], ["C", 0.0015, 0.3344, 0.0128], ["Si", 0.1663, 0.6667, 0.056], ["Si", 0.3334, 0.0, 0.0563], ["Si", 0.1659, 0.1661, 0.0555], ["Si", 0.3327, 0.4999, 0.0573], ["Si", 0.4997, 0.8332, 0.0572], ["Si", 0.4991, 0.3314, 0.0561], ["Si", 0.6672, 0.6668, 0.0568], ["Si", 0.8333, 1.0, 0.0571], ["Si", 0.6664, 0.1672, 0.0562], ["Si", 0.8341, 0.4999, 0.0558], ["Si", 0.9993, 0.833, 0.0552], ["Si", 0.0004, 0.3338, 0.0559], ["C", 0.1667, 0.5, 0.0705], ["C", 0.3333, 0.8333, 0.0705], ["C", 0.1667, 1.0, 0.0705], ["C", 0.3333, 0.3333, 0.0705], ["C", 0.5, 0.6667, 0.0705], ["C", 0.5, 0.1667, 0.0705], ["C", 0.6667, 0.5, 0.0705], ["C", 0.8333, 0.8333, 0.0705], ["C", 0.6667, 1.0, 0.0705], ["C", 0.8333, 0.3333, 0.0705], ["C", 0.0, 0.6667, 0.0705], ["C", 0.0, 0.1667, 0.0705], ["Si", 0.1667, 0.5, 0.113], ["Si", 0.3333, 0.8333, 0.113], ["Si", 0.1667, 1.0, 0.113], ["Si", 0.3333, 0.3333, 0.113], ["Si", 0.5, 0.6667, 0.113], ["Si", 0.5, 0.1667, 0.113], ["Si", 0.6667, 0.5, 0.113], ["Si", 0.8333, 0.8333, 0.113], ["Si", 0.6667, 1.0, 0.113], ["Si", 0.8333, 0.3333, 0.113], ["Si", 0.0, 0.6667, 0.113], ["Si", 0.0, 0.1667, 0.113], ["C", 0.1667, 0.6667, 0.1272], ["C", 0.3333, 0.0, 0.1272], ["C", 0.1667, 0.1667, 0.1272], ["C", 0.3333, 0.5, 0.1272], ["C", 0.5, 0.8333, 0.1272], ["C", 0.5, 0.3333, 0.1272], ["C", 0.6667, 0.6667, 0.1272], ["C", 0.8333, 0.0, 0.1272], ["C", 0.6667, 0.1667, 0.1272], ["C", 0.8333, 0.5, 0.1272], ["C", 0.0, 0.8333, 0.1272], ["C", 0.0, 0.3333, 0.1272], ["Si", 0.1667, 0.6667, 0.1695], ["Si", 0.3333, 0.0, 0.1695], ["Si", 0.1667, 0.1667, 0.1695], ["Si", 0.3333, 0.5, 0.1695], ["Si", 0.5, 0.8333, 0.1695], ["Si", 0.5, 0.3333, 0.1695], ["Si", 0.6667, 0.6667, 0.1695], ["Si", 0.8333, 0.0, 0.1695], ["Si", 0.6667, 0.1667, 0.1695], ["Si", 0.8333, 0.5, 0.1695], ["Si", 0.0, 0.8333, 0.1695], ["Si", 0.0, 0.3333, 0.1695], ["C", 1.0, 0.5, 0.1835], ["C", 0.1667, 0.8333, 0.1835], ["C", 0.0, 0.0, 0.1835], ["C", 0.1667, 0.3333, 0.1835], ["C", 0.3333, 0.6667, 0.1835], ["C", 0.3333, 0.1667, 0.1835], ["C", 0.5, 0.5, 0.1835], ["C", 0.6667, 0.8333, 0.1835], ["C", 0.5, 1.0, 0.1835], ["C", 0.6667, 0.3333, 0.1835], ["C", 0.8333, 0.6667, 0.1835], ["C", 0.8333, 0.1667, 0.1835], ["Si", 1.0, 0.5, 0.226], ["Si", 0.1667, 0.8333, 0.226], ["Si", 0.0, 0.0, 0.226], ["Si", 0.1667, 0.3333, 0.226], ["Si", 0.3333, 0.6667, 0.226], ["Si", 0.3333, 0.1667, 0.226], ["Si", 0.5, 0.5, 0.226], ["Si", 0.6667, 0.8333, 0.226], ["Si", 0.5, 1.0, 0.226], ["Si", 0.6667, 0.3333, 0.226], ["Si", 0.8333, 0.6667, 0.226], ["Si", 0.8333, 0.1667, 0.226], ["C", 0.1667, 0.6667, 0.2402], ["C", 0.3333, 0.0, 0.2402], ["C", 0.1667, 0.1667, 0.2402], ["C", 0.3333, 0.5, 0.2402], ["C", 0.5, 0.8333, 0.2402], ["C", 0.5, 0.3333, 0.2402], ["C", 0.6667, 0.6667, 0.2402], ["C", 0.8333, 0.0, 0.2402], ["C", 0.6667, 0.1667, 0.2402], ["C", 0.8333, 0.5, 0.2402], ["C", 0.0, 0.8333, 0.2402], ["C", 0.0, 0.3333, 0.2402], ["H", 0.1667, 0.6667, 0.2642], ["H", 0.3333, 0.0, 0.2642], ["H", 0.1667, 0.1667, 0.2642], ["H", 0.3333, 0.5, 0.2642], ["H", 0.5, 0.8333, 0.2642], ["H", 0.5, 0.3333, 0.2642], ["H", 0.6667, 0.6667, 0.2642], ["H", 0.8333, 0.0, 0.2642], ["H", 0.6667, 0.1667, 0.2642], ["H", 0.8333, 0.5, 0.2642], ["H", 0.0, 0.8333, 0.2642], ["H", 0.0, 0.3333, 0.2642], ["Si", 0.3696, 0.2726, 0.711], ["O", 0.9855, 0.0054, 0.6511], ["O", 0.1788, 0.8604, 0.867], ["Y", 0.9947, 0.278, 0.7492], ["O", 0.2443, 0.7668, 0.7285], ["Si", 0.3172, 0.4898, 0.7406], ["O", 0.4024, 0.5574, 0.9176], ["O", 0.9332, 0.3908, 0.8501], ["O", 0.7372, 0.982, 0.9174], ["Si", 0.4291, 0.1091, 0.6734], ["O", 0.671, 0.3493, 0.9623], ["O", 0.4324, 0.449, 0.8696], ["O", 0.1401, 0.3191, 0.6508], ["O", 0.5952, 0.4601, 0.9174], ["O", 0.4328, 0.2696, 0.744], ["O", 0.1424, 0.6329, 0.9065], ["O", 0.0202, 0.0313, 0.8183], ["O", 0.9211, 0.8442, 0.875], ["O", 0.383, 0.0026, 0.7024], ["O", 0.0676, 0.6094, 0.8154], ["O", 0.9493, 0.3565, 0.7886], ["Y", 0.7528, 0.0189, 0.6884], ["O", 0.7111, 0.3915, 0.6537], ["O", 0.2018, 0.3715, 0.9623], ["Si", 0.5952, 0.3169, 0.8144], ["O", 0.8307, 0.1485, 0.9647], ["O", 0.7128, 0.6793, 0.8332], ["O", 0.0068, 0.4625, 0.6508], ["O", 0.3531, 0.6612, 0.9642], ["O", 0.9292, 0.5779, 0.6945], ["Si", 0.4922, 0.9972, 0.7949], ["Y", 0.4136, 0.0666, 0.8663], ["Si", 0.0895, 0.9258, 0.8831], ["O", 0.5121, 0.2704, 0.8452], ["Si", 0.4125, 0.8949, 0.7242], ["O", 0.3153, 0.1308, 0.9612], ["Y", 0.064, 0.936, 0.6855], ["O", 0.2619, 0.3571, 0.7658], ["O", 0.8564, 0.5089, 0.918], ["Si", 0.0063, 0.5064, 0.9238], ["O", 0.3252, 0.659, 0.655], ["Si", 0.083, 0.014, 0.7862], ["O", 0.5272, 0.8634, 0.7071], ["Si", 0.2617, 0.9872, 0.9394], ["O", 0.5197, 0.0548, 0.6525], ["O", 0.755, 0.8234, 0.7679], ["Si", 0.0126, 0.338, 0.8735], ["O", 0.6773, 0.5663, 0.6976], ["Si", 0.7827, 0.5421, 0.6763], ["O", 0.7957, 0.633, 0.9619], ["Si", 0.3519, 0.5141, 0.952], ["O", 0.501, 0.9851, 0.9646], ["Si", 0.7577, 0.78, 0.862], ["O", 0.5782, 0.9196, 0.8108], ["O", 0.8443, 0.1765, 0.6484], ["O", 0.7894, 0.0686, 0.7388], ["O", 0.4889, 0.2654, 0.6892], ["Si", 0.3166, 0.4543, 0.847], ["Si", 0.525, 0.5379, 0.8983], ["O", 0.6675, 0.84, 0.6536], ["Si", 0.6028, 0.9451, 0.849], ["O", 0.6496, 0.6987, 0.8904], ["O", 0.3072, 0.1131, 0.6513], ["Si", 0.3652, 0.2859, 0.7748], ["Y", 0.149, 0.6388, 0.6865], ["O", 0.3701, 0.4304, 0.7109], ["O", 0.1913, 0.8472, 0.9622], ["O", 0.5072, 0.39, 0.7953], ["O", 0.1546, 0.817, 0.6545], ["O", 0.993, 0.1836, 0.8637], ["Y", 0.5834, 0.685, 0.7966], ["O", 0.4496, 0.6324, 0.7534], ["O", 0.0152, 0.5015, 0.9608], ["O", 0.124, 0.9586, 0.9183], ["O", 0.954, 0.268, 0.6978], ["O", 0.0587, 0.8603, 0.7766], ["O", 0.6265, 0.101, 0.8555], ["O", 0.5681, 0.1712, 0.7951], ["O", 0.1726, 0.4894, 0.7301], ["O", 0.7679, 0.4312, 0.8128], ["Y", 0.5036, 0.8706, 0.9263], ["O", 0.8655, 0.9104, 0.7111], ["Si", 0.9265, 0.4432, 0.8157], ["O", 0.8432, 0.6754, 0.651], ["O", 0.9542, 0.9946, 0.9617], ["Si", 0.728, 0.4893, 0.94], ["O", 0.3831, 0.9994, 0.9154], ["O", 0.2082, 0.1402, 0.7065], ["O", 0.4888, 0.5021, 0.6507], ["O", 0.9782, 0.3527, 0.908], ["Si", 0.1017, 0.1501, 0.8445], ["Si", 0.9934, 0.3093, 0.6636], ["O", 0.3774, 0.595, 0.8264], ["Y", 0.2185, 0.6855, 0.8592], ["O", 0.4527, 0.9448, 0.7597], ["Si", 0.8422, 0.9511, 0.7456], ["O", 0.3374, 0.9134, 0.8125], ["O", 0.2288, 0.2996, 0.8298], ["O", 0.1883, 0.4567, 0.8678], ["O", 0.1773, 0.091, 0.8678], ["O", 0.7331, 0.915, 0.8543], ["O", 0.2567, 0.1275, 0.7878], ["Si", 0.8095, 0.9994, 0.9493], ["O", 0.485, 0.5028, 0.9665], ["Y", 0.1832, 0.762, 0.7788], ["Y", 0.5382, 0.6466, 0.6858], ["O", 0.0063, 0.0674, 0.7607], ["O", 0.6716, 0.8507, 0.9655], ["O", 0.4544, 0.8411, 0.8694]]}, "definitions": "The barrier for holes is the channel's valence edge less the insulator's, and that for electrons is the insulator's conduction edge less the channel's. By our own rule, the glass's valence edge passes over one filled level for every 20 anions, which in oxides usually puts it 0.2 to 0.7 eV under the highest, and with nitrogen can put it further. Its conduction edge passes over up to as many empty levels that are spread over fewer than ten atoms.", "run_times": ["r²SCAN and HSE06 on the channel's crystal (8 atoms): 8 s on 16 vCPUs (Intel Xeon).", "melt, quench and vibrations of the glass with PET-MAD, 6 runs (114 atoms): 1,018 to 1,078 s each on 4 vCPUs (Intel Xeon).", "r²SCAN relaxation of the glass in the DFT code, 6 runs (114 atoms): 362 to 572 s each on 16 vCPUs (AMD EPYC, Intel Xeon).", "levels of the glass in the DFT code, once with HSE06 and twice with dielectric-dependent PBE0, 6 runs (114 atoms): 192 to 746 s each on 16 vCPUs (AMD EPYC, Intel Xeon).", "melt and quench of the insulator on the channel with PET-MAD, 10 runs (277 atoms): 970 to 1,846 s each on 16 vCPUs (AMD EPYC, Intel Xeon).", "r²SCAN relaxation of the stack in the DFT code, 10 runs (373 atoms): 137 to 242 s each on 16 vCPUs (AMD EPYC, Intel Xeon)."]}